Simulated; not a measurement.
{"step": "MoO2Br2* → MoO2Br* + Br*", "covered_by": "CH3*, 8 in the cell, or 7.2 a nm²", "face": "Mo(321)", "about": "Part of a network of reactions for the thermal atomic layer deposition of Mo on itself. The slab was cut from the crystal at rev-vdW-DF2's lattice (a = 3.149 Å), and is 8.2 Å thick, with its lowest 45% of atoms held. It has narrow (110) terraces, between close-packed steps. In rev-vdW-DF2's tests of this slab with Cl, CO and an adatom, a finer k-mesh than the energies' moved an energy of adsorption by up to 0.02 eV (0.9%), a wider cell (where the site was the same) by 0.010 eV (0.5%), and more held layers by 0.007 eV (0.4%), where the percentages are of those energies' mean size.", "method": "Plane-wave PAW DFT in our DFT code. rev-vdW-DF2 made the structures and vibrations, from starts that learned potentials proposed, and r²SCAN+rVV10, optB88-vdW and RPBE are single points on those structures. optB88-vdW is close kin to rev-vdW-DF2, so their agreement shows little. RPBE has no dispersion, so it binds large fragments too weakly, to the slab and to each other. A star marks what is adsorbed. Energies are electronic, with no zero-point energy unless they say so. PET-MAD ran with D3 dispersion. The slab is Mo66, with its lowest 30 atoms held, in a cell of 1.11 nm² by 25 Å, with a dipole correction. Its k-mesh is 2×2 shifted for structures and 3×3 for energies, which are extrapolated from a Gaussian smearing of 0.2 eV. Each energy had a search for lower electronic states. rev-vdW-DF2's also tested for a magnet, and the other methods have spin only where it found one. In a bond or a structure the slab's atoms are marked (s) and the layer's (l), and z is from the slab's highest atom under the layer alone. Atoms count as bonded within 1.22 times the sum of their covalent radii plus 0.1 Å, and hollows of different stacking aren't told apart. Wavenumbers are with the slab held still, so by the reduced mass the stretch of a bond to one of its atoms is too low, by up to about half where that atom is much the lighter. The layer is held still too, so the stretch of a heavy atom's bond to one of its light atoms can be several times too low. The layer's copies are spectators, and whatever the equation names is added to them. Every structure has that same count, which stay whole on the slab but are arranged anew, and its energy is taken against the layer alone, as its own search arranged it, which needn't be the lowest way. What is added can squeeze the spectators into the rest of a small cell, which can cost more than on a wide face at this coverage. Only a metal atom that is added, bare or in a complex, may bond to spectators, and not if one of its ligands is their like. Any other bond to one counts as another species, and so as another step. Whether such a layer would form, or last at a process's temperature, isn't tested here. Each reactant and product is at its lowest found, in a cell of its own with the whole layer. But MoO2Br2* was sought by landing the free molecule, so a lower form may lie behind a barrier. A path may pass through such a form, and the values still count from the given one.", "the_layer_alone_in_rev-vdW-DF2": {"copies_by_their_bonds": {"C to 2 Mo": 6, "C to 3 Mo": 2}}, "search": "The learned potential PET-MAD began 18 scans and 40 guesses with the bonds half made, tried tops in 64 further arrangements of the spectators, and refined the lowest. DFT tried 3 of its lowest paths, and a lower one may exist. Moves between sites, of the spectators too, are taken to be faster than the step.", "known_errors": ["Against 15 barriers of small molecules on Ru, Rh, Ir and NiAl, derived from measurements (three are those of functionals that match molecular beams, one of them RPBE), the mean absolute error was 0.41 eV (46% of the mean size) in rev-vdW-DF2, 0.50 (55%) in r²SCAN+rVV10, 0.35 (39%) in optB88-vdW and 0.16 (18%) in RPBE. On average rev-vdW-DF2 put the 7 from the gas 0.56 eV (77%) too low, the 5 splittings on the surface 0.29 eV (31%) too low and the 3 recombinations 0.28 eV (22%) too high. In rev-vdW-DF2, 29 differences between them of over 0.2 eV (0.87 on average) were 58% off, and 86% had the right sign. So rev-vdW-DF2 missed our pass mark (0.2 eV and 25%, with differences under 50% off and 85% right in sign). RPBE met it. Trends between faces are barely tested. No measured case had a halogen, a precursor or a large ligand, or was on Mo or a silicide.", "In all 26 whole reactions that were checked against tabulated enthalpies (of metal halides, carbonyls and RuO₄), all four methods put the way from the gaseous precursor to the film too far uphill, by a mean 1.6 to 1.9 eV a molecule (47% to 57% of the mean size). Their spread doesn't show this error, and how it's shared among the steps is unknown.", "That check is of clean faces. Among spectators only two values were checked, water's binding among O on Ru and CO's barrier to burning among O on Rh (with 0.44 of a layer, against the measured 0.5), and the mean absolute error was 0.18 eV (20% of the mean size) in rev-vdW-DF2, 0.33 (37%) in r²SCAN+rVV10, 0.18 (21%) in optB88-vdW and 0.27 (30%) in RPBE. These are too few for a pass.", "A lower arrangement may exist. A fragment that is no step's reactant has seldom had such a start.", "Of 161 random states and tops on covered faces, a search twice as long from another seed found one lower by over 0.1 eV for 29 (18%), by 1.12 eV at most, and only a higher one for 25. It found one for 1 of the 2 that had none.", "In 14 random cases with no spin in the narrower cells, VASP's r²SCAN+rVV10 gave the saddles' heights over their two ends within 0.008 eV of this program's on average (1.0% of their mean size), and 0.04 eV at worst."], "outcome": "The top is a saddle that was converged on DFT's forces, with a negative curvature along its mode. DFT relaxations from its two sides gave the structures before and after it. Those could stop at 0.05 eV/Å, so either may be a shelf and no true minimum.", "top_above_the_reactants_eV": {"covered": {"rev-vdW-DF2": 0.71, "r²SCAN+rVV10": 0.77, "optB88-vdW": 0.65, "RPBE": 0.66, "range": "0.12 eV, 17% of their mean size (0.12 eV without RPBE)"}}, "top_above_the_free_molecule_eV": {"covered": {"rev-vdW-DF2": -2.93, "r²SCAN+rVV10": -3.43, "optB88-vdW": -2.84, "RPBE": -0.07, "range": "3.36 eV, 145% of their mean size (0.59 eV without RPBE)", "signs": "agree"}}, "entrance": "PET-MAD pressed the molecule through the layer onto the slab and lifted it off in several ways, and DFT relaxed only the highest point of the lowest one or two, with the height of its centre held and springs that keep its bonds from stretching far, which can raise it. A point whose layer then moved by over 0.8 Å is passed over, so the easiest way in may be lower. It lay 4.8 Å from the slab, and at -0.43 eV against the free molecule in rev-vdW-DF2. So no clear barrier over the gas was seen, but the potential may hide one further in.", "rates": {"about": "By transition-state theory, at kT/h over the highest in free energy of the top and the two sides, with no tunnelling, diffusion or count of equivalent paths. Where two fragments meet, a constant is per site, and is to be multiplied by both coverages. The adsorbate's atoms vibrate harmonically on a rigid slab, with imaginary modes and those under 50 cm⁻¹ raised to that, which understates the entropy of what is loosely bound. They leave out the layer's own vibrations and the entropy of its arrangements. The products apart have no energy here, so no rise to them is counted.", "°C": [200, 300, 400], "forward": {"rev-vdW-DF2_zero_point_change_to_the_top_eV": -0.02, "rev-vdW-DF2_prefactor_over_the_top_at_300_°C_per_s": "6.3e+12", "log10_rate_constant_per_s": {"rev-vdW-DF2": [5.4, 6.8, 7.7], "r²SCAN+rVV10": [4.8, 6.2, 7.2], "optB88-vdW": [6.0, 7.2, 8.1], "RPBE": [5.9, 7.1, 8.0], "range": [1.2, 1.0, 0.9], "range_without_RPBE": [1.2, 1.0, 0.9]}}, "from_the_gas": {"about": "Of an ideal gas that is trapped at every collision, and then either leaves or takes this step, on 15 sites a nm². It assumes a free way to where the path begins, which may be a ready hole in the layer, so the real chance may be orders of magnitude lower.", "collisions_per_site_and_s_at_10_Pa": [4800.0, 4300.0, 4000.0], "log10_chance_per_collision_if_the_way_in_is_free": {"rev-vdW-DF2": [0.0, 0.0, 0.0], "r²SCAN+rVV10": [0.0, 0.0, 0.0], "optB88-vdW": [0.0, 0.0, 0.0], "RPBE": [-5.6, -5.6, -5.6], "range": [5.6, 5.6, 5.6], "range_without_RPBE": [0.0, 0.0, 0.0]}}}, "in_rev-vdW-DF2": {"apart": {"MoO2Br2*": "Mo to 5 Mo; Br to 2 Mo; O to 2 Mo; O to 3 Mo"}, "along_the_path": {"before": {"eV_against_the_top_on_the_structures_mesh": -0.7, "parting_Mo1–Br3_Å": 2.72, "bonded": "Mo to 5 Mo; Br to 2 Mo; O to 2 Mo; O to 3 Mo"}, "top": {"eV_against_the_top_on_the_structures_mesh": 0.0, "parting_Mo1–Br3_Å": 3.23, "bonded": "Mo to 5 Mo; Br to 2 Mo; O to 2 Mo; O to 3 Mo"}, "after": {"eV_against_the_top_on_the_structures_mesh": -0.46, "parting_Mo1–Br3_Å": 3.73, "bonded": "Mo to 6 Mo; Br to 2 Mo; O to 2 Mo; O to 3 Mo"}}, "at_the_top": {"bonds_to_the_slab_Å": {"Mo1–Mo(s)": [2.49, 2.7, 2.85, 3.01, 3.04], "Br3–Mo(s)": [2.64, 2.67], "O4–Mo(s)": [2.02, 2.07], "O5–Mo(s)": [2.02, 2.09, 2.13]}, "own_bonds_Å": {"Mo1–Br2": 2.54, "Mo1–O4": 1.95, "Mo1–O5": 2.54}, "bader_charge_e": -2.29, "bader_charges_e": {"Mo1": 0.85, "Br2": -0.53, "Br3": -0.47, "O4": -1.04, "O5": -1.1}, "work_function_eV": {"the_layer_alone": 3.82, "with_it": 4.51}, "wavenumbers_cm-1": "154i 47 66 78 98 129 144 155 214 305 326 387 470 481 558", "to_the_nearest_spectators_Å": ["O4–H(l) 2.11", "O5–H(l) 2.13", "Mo1–H(l) 2.66"], "structure_Å": "Mo1 0.00 0.00 0.72; Br2 0.79 1.38 2.71; Br3 -2.86 0.60 2.10; O4 -0.92 -1.58 1.38; O5 -1.09 2.19 0.04; Mo(s) -0.34 -0.32 -1.73; Mo(s) 0.68 2.22 -0.92; Mo(s) 2.58 0.32 -0.79; Mo(s) -0.27 -2.95 0.04; Mo(s) -2.41 -1.01 0.06; Mo(s) -4.56 0.85 0.06; Mo(s) -2.34 1.51 -1.54; Mo(s) -1.33 4.07 -0.84; H(l) -1.52 -3.48 2.09; H(l) -2.32 3.63 1.03; H(l) 2.60 -0.14 1.24"}}, "notes": ["The clean face's top is no saddle.", "Past the top further bonds part, to give MoOBr* + Br* + O*, so the path doesn't end at the equation's products."], "doubts": ["Some of these results are doubtful; see the notes after them."], "notes_on_the_results": {"doubts": ["In rev-vdW-DF2 1 of 5 starts of MoO2Br2* on the clean face didn't stay as they were. The lowest of those became MoO2Br* + Br*, 0.12 eV below the given state, which may be short-lived.", "On PET-MAD 83 of 112 starts of MoO2Br2* on the clean face broke up, so it may split as it lands. Its state is only the lowest that stayed whole."]}, "run_times": ["a search for a fragment's layers with the learned potential PET-MAD (138 atoms): 4,027 s on 16 vCPUs (AMD EPYC).", "anneals by molecular dynamics, and relaxations with a learned potential, and not DFT (98 atoms): 57 s on one shared H100.", "relaxations with a learned potential, and not DFT (98 atoms): 3 s on one shared H100.", "rev-vdW-DF2 relaxation of a slab in our DFT code, 5 runs (98 atoms): 101 to 236 s each on 16 vCPUs (AMD EPYC, Intel Xeon).", "rev-vdW-DF2 single point on a slab in our DFT code, with a search for lower electronic states, 3 runs (98 to 103 atoms): 35 to 1,011 s each on 16 vCPUs (AMD EPYC, Intel Xeon).", "a search for a fragment's poses with the learned potential PET-MAD (71 atoms): 907 s on 16 vCPUs (Intel Xeon).", "a search for a step's saddles with the learned potential PET-MAD, 2 runs (71 to 103 atoms): 299 to 2,743 s each on 16 vCPUs (AMD EPYC).", "a search for a fragment's poses among spectators with the learned potential PET-MAD (103 atoms): 1,119 s on 16 vCPUs (AMD EPYC).", "rev-vdW-DF2 search for a saddle and its ends in our DFT code, with the learned potential PET-MAD choosing the steps (103 atoms): 3,353 s on 16 vCPUs (Intel Xeon).", "r²SCAN+rVV10 single point on a slab in our DFT code, with a search for lower electronic states, 2 runs (98 to 103 atoms): 221 to 379 s each on 16 vCPUs (AMD EPYC, Intel Xeon).", "optB88-vdW single point on a slab in our DFT code, with a search for lower electronic states, 2 runs (98 to 103 atoms): 67 to 98 s each on 16 vCPUs (AMD EPYC).", "RPBE single point on a slab in our DFT code, with a search for lower electronic states, 2 runs (98 to 103 atoms): 54 to 78 s each on 16 vCPUs (AMD EPYC).", "rev-vdW-DF2 force constants of an adsorbate by finite differences in our DFT code (103 atoms): 1,150 s on 16 vCPUs (Intel Xeon)."]}